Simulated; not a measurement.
{"formula": "FeNi6Al3", "space_group": "P2_1/m", "property": "electric field gradients and quadrupole couplings", "method": {"name": "r²SCAN", "program": "our DFT code", "known_error": "In our tests on 74 crystals, none a known magnet or with a U, 83 quadrupole couplings lay typically 10% from the measured ones, but small ones can be far off, and in four salts with nearly degenerate d orbitals Fe's Mössbauer splittings were mostly 1.6 to 3 times too large."}, "notes": ["The gradients are for atoms at rest. Vzz is the tensor's principal value of largest size. A coupling is the size of eQVzz/h, for the isotope's tabulated quadrupole moment Q (Stone, IAEA, INDC(NDS)-0833, 2021). A site's number counts its element's sites in the structure's order.", "The gradients are those of the magnetic state, whose order, uneven filling of the orbitals or slight distortion can give a site a gradient or an asymmetry that the structure's symmetry forbids. Where it makes a site's atoms differ, the largest is given. An NQR line leaves out the hyperfine field of that order, which would split it.", "The remaining notes are on the crystal's structure and ground state.", "r²SCAN puts the magnetic metals Cr, Fe and Co too low in energy beside many of their compounds, so one that has been made can seem unstable, most of all where that element is among its competing phases.", "r²SCAN can give a metal moments that are too large, or that the real one lacks, and can choose the wrong order."], "caution": "Some of these results are doubtful; see the notes after them.", "values": {"sites": {"Fe": {"Vzz_1e21_V_per_m2": -1.1, "asymmetry": 0.02}, "Ni1": {"Vzz_1e21_V_per_m2": -2.01, "asymmetry": 0.57, "isotope": "61Ni", "quadrupole_coupling_size_MHz": 7.87, "highest_NQR_line_MHz": 4.14}, "Ni2": {"Vzz_1e21_V_per_m2": 2.05, "asymmetry": 0.02, "isotope": "61Ni", "quadrupole_coupling_size_MHz": 8.03, "highest_NQR_line_MHz": 4.02}, "Ni3": {"Vzz_1e21_V_per_m2": -1.73, "asymmetry": 0.03, "isotope": "61Ni", "quadrupole_coupling_size_MHz": 6.78, "highest_NQR_line_MHz": 3.39}, "Ni4": {"Vzz_1e21_V_per_m2": -1.52, "asymmetry": 0.83, "isotope": "61Ni", "quadrupole_coupling_size_MHz": 5.95, "highest_NQR_line_MHz": 3.3}, "Ni5": {"Vzz_1e21_V_per_m2": -1.4, "asymmetry": 0.14, "isotope": "61Ni", "quadrupole_coupling_size_MHz": 5.49, "highest_NQR_line_MHz": 2.75}, "Ni6": {"Vzz_1e21_V_per_m2": -0.8, "asymmetry": 0.73, "isotope": "61Ni", "quadrupole_coupling_size_MHz": 3.15, "highest_NQR_line_MHz": 1.71}, "Al1": {"Vzz_1e21_V_per_m2": -0.55, "asymmetry": 0.82, "Vzz_axis": "along its bonds to Fe and Ni", "isotope": "27Al", "quadrupole_coupling_size_MHz": 1.96, "highest_NQR_line_MHz": 0.534}, "Al2": {"Vzz_1e21_V_per_m2": 0.39, "asymmetry": 0.49, "Vzz_axis": "towards a neighbouring Ni", "isotope": "27Al", "quadrupole_coupling_size_MHz": 1.4, "highest_NQR_line_MHz": 0.402}, "Al3": {"Vzz_1e21_V_per_m2": -0.24, "asymmetry": 0.24, "Vzz_axis": "towards a neighbouring Ni", "isotope": "27Al", "quadrupole_coupling_size_MHz": 0.843, "highest_NQR_line_MHz": 0.25}}}, "structure": {"cell": {"a": 6.767, "b": 4.105, "c": 8.918, "beta": 112.7}, "sites": [["Fe", "2e", 0.1275, 0.25, 0.0825], ["Ni", "2e", 0.1171, 0.25, 0.5772], ["Ni", "2e", 0.3076, 0.25, 0.3709], ["Ni", "2e", 0.5188, 0.25, 0.6763], ["Ni", "2e", 0.5151, 0.25, 0.1799], ["Ni", "2e", 0.7268, 0.25, 0.9808], ["Ni", "2e", 0.9233, 0.25, 0.7845], ["Al", "2e", 0.335, 0.25, 0.8794], ["Al", "2e", 0.7058, 0.25, 0.4831], ["Al", "2e", 0.9224, 0.25, 0.2825]], "relaxed_in": "r²SCAN", "starting_structure": "a calculated one from the Alexandria database"}, "ground_state": {"method": "r²SCAN", "program": "our DFT code", "energy_above_hull_meV_per_atom": 68, "magnetic_order": "ferromagnetic", "kind_of_order_is_decided_in_this_method": false}, "notes_on_the_results": {"notes": ["By Löwdin's projections, Al1's p orbital along the axis of Vzz holds 0.95 electrons, and the two across it 0.83 each on average; Al2's p orbital along the axis of Vzz holds 0.85 electrons, and the two across it 0.88 each on average; Al3's p orbital along the axis of Vzz holds 0.87 electrons, and the two across it 0.86 each on average. These counts move charge from anions to cations, so they compare only between sites with like neighbours, and to about 0.03 electron. In our tests an imbalance of under 0.2 electron followed the gradient poorly.", "The gradient at Ni1, Ni2, Ni3, Ni4, Ni5 and Ni6 is less sure than the known error says. In our repeats of gradients over 0.3 × 10²¹ V/m² that passed our other checks, our DFT code's and VASP's sizes differed by over a quarter at 17 of 48 sites of Ni and 12 of 44 of Ir, against 4% of all others.", "At Fe, Ni1, Ni2, Ni3, Ni4, Ni5 and Ni6, a coarser mesh of k-points may change the gradient by up to a quarter, or by 0.04 × 10²¹ V/m² where it is small.", "Where the asymmetry is near 1, Vzz's sign and axis say little.", "The remaining notes are on the crystal's structure and ground state.", "The magnetic order is undecided, since the lowest states are too close to rank with confidence."]}, "run_times": {"this_property": ["Our DFT code, r²SCAN single point with electric field gradients, 2 runs (20 atoms, spin-polarised): 2.0 min (378 k-points) and 5.6 min (770 k-points) on 16 vCPUs (Intel Xeon).", "Our DFT code, r²SCAN single point (20 atoms, 384 k-points, spin-polarised): 2.8 min on 16 vCPUs (Intel Xeon).", "Together these used 2.8 vCPU-hours."]}}